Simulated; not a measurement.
{"material": "amorphous SiO₂/largely crystalline HfO₂ with an oxide layer of 50% Be and 50% Nb", "family": "dipole layers between amorphous silica and largely crystalline hafnia", "design": {"dopant": "Nb", "codopant": "Be", "share": 50}, "added_cations_1e14_per_cm2": {"Be": 3.63, "Nb": 3.63}, "method": "Learned potentials made this structure. NEP89 quenched the two films, and PET-MAD relaxed them, and then, with every mass set to 25 u, melted the middle of the stack at 5000 K, held it at 3200 K for 4.5 ps, cooled it to 1400 K in 9 ps and then to 100 K, and relaxed it. r²SCAN at 500 eV (PAW, Γ point, dipole correction) then relaxed it for up to 12 steps, towards 0.12 eV/Å. Atoms tagged 0 stayed where the potentials put them, and those tagged 2 moved as one body. The undoped stacks' and crystalline oxides' values were calculated beforehand in the DFT code, with the same PAW files. A threshold shift is the vacuum step of a blank, which is the same stack with a layer of HfO₂, less this stack's.", "check_against_measurements": "This method missed its check: for six elements, differences between mean shifts were 0.32 V off, where 0.25 was allowed and predicting no change gives 0.44. That supports a large change's direction, and not its size. The other quantities are unchecked. No measured shift was compared for Be. No measured shift was compared for Nb.", "limits": "There is no silicon channel, gate metal or fixed charge, and the layer was put at the interface by hand. The potentials have no explicit long-range electrostatics. PET-MAD's energies favour large dipoles more than r²SCAN's do, so it probably exaggerates differences between layers. The slab's free faces can set its gap. The melt's height is fixed by an assumed volume for each oxide, which the added thickness mostly repeats.", "note": "This is one small glass. Its step scatters from glass to glass by 0.6 to 1.2 V, depending on the layer, so only the mean of many is a prediction. A state's shares are as the DFT code divides it among the atoms, and another division would give other shares.", "zero_of_the_shifts": "The blank only adds HfO₂ to HfO₂, which should shift nothing, yet its vacuum step lies 0.26 ± 0.05 V from that of the stack with no layer, for an unknown cause. So the zero of these shifts is unsure by about that much, and those from the blank were mostly more negative than the measured ones. This layer's mean shift is negative from the blank and positive from the stack with no layer, so the calculation doesn't show which way it moves a threshold.", "threshold_shift_of_all_cells_V": {"mean": -0.103, "standard_error": 0.074, "cells": 126, "mean_from_the_stack_with_no_layer": 0.166}, "r2SCAN": {"vacuum_step_hafnia_less_silica_eV": -2.325, "slab_gap_eV": 3.421, "highest_filled_state_shares": {"Si": 0.03, "O": 0.94, "Hf": 0.0, "Be": 0.02, "Nb": 0.01}, "lowest_empty_state_shares": {"Si": 0.01, "O": 0.31, "Hf": 0.04, "Be": 0.0, "Nb": 0.63}, "threshold_shift_V": 0.303, "largest_force_left_eV_per_angstrom": 0.094, "dopants": {"Be": {"effective_coordination_number": 3.42, "oxygen_bond_angstrom": 1.6, "share_of_its_oxygens_on_Si": 0.5, "share_of_its_oxygens_on_Hf": 0.5}, "Nb": {"effective_coordination_number": 4.64, "oxygen_bond_angstrom": 1.908, "share_of_its_oxygens_on_Si": 0.56, "share_of_its_oxygens_on_Hf": 0.22}}, "Si_O_Si_bridges": 39, "oxygens_on_one_Si": 19, "O_O_bonds": 0}, "structure_from_the_learned_potentials": {"cell_angstrom": [10.5, 10.5, 29.0], "elements": "Si O Si O Si O Si Si O O O Si O Si O O O Si O O O O Si O Si O O O O Si O O O O O O Si Si Si Si Si O O O O O Si O O O O O O O O O Si O O O Si Si O O O Si O Si O O Si Si O O Hf Hf O O Hf O Hf O O O O Hf Hf O Hf O Hf O O Hf O O O O O Hf O Hf O O O O Hf O O O O Hf O O Hf O O Hf Hf O O Hf O Hf Hf O Hf O O O Hf O O O Hf O O O O O O Hf Hf O O O Be Nb O O Nb O O O O O O Be Be O Nb Be Nb O O O", "tags": "0101000011111101111111011001100100101110100001111000001000010100110100101212211221211221122211122111212111112212111122111222121212212212221212221111111111111111111111", "positions_angstrom": [[3.743, 9.258, 7.408], [5.843, 3.374, 10.856], [0.996, 9.025, 6.566], [3.886, 1.544, 10.913], [5.669, 6.847, 7.574], [3.729, 0.395, 7.621], [1.188, 6.043, 6.247], [9.689, 3.949, 6.015], [5.882, 1.655, 13.52], [1.611, 10.069, 17.927], [8.068, 3.546, 12.391], [8.678, 1.522, 9.414], [9.936, 9.286, 11.863], [1.607, 3.908, 11.086], [6.398, 7.084, 8.999], [7.458, 6.653, 13.97], [9.456, 1.136, 16.363], [6.813, 6.696, 15.402], [0.486, 4.554, 10.03], [8.696, 0.437, 10.57], [8.085, 3.126, 15.166], [1.503, 1.272, 16.303], [3.985, 4.706, 6.368], [3.299, 2.93, 14.1], [0.218, 1.143, 15.288], [5.349, 4.508, 5.442], [6.988, 3.467, 7.276], [8.453, 3.045, 9.985], [1.348, 2.261, 11.145], [10.188, 5.199, 8.681], [9.614, 4.097, 7.643], [2.652, 0.548, 12.854], [8.946, 6.193, 8.965], [3.477, 3.138, 6.607], [9.786, 6.707, 12.157], [4.702, 2.614, 8.688], [2.704, 10.459, 16.623], [8.444, 9.559, 11.372], [4.398, 2.94, 10.243], [4.295, 1.884, 7.304], [7.389, 3.864, 10.936], [2.595, 9.152, 6.258], [4.532, 5.652, 7.618], [8.241, 4.316, 5.31], [0.747, 9.041, 8.177], [3.167, 4.008, 10.49], [0.277, 7.898, 11.797], [7.953, 8.226, 10.571], [7.39, 9.953, 12.542], [8.18, 1.117, 6.272], [0.695, 7.567, 5.9], [9.844, 1.242, 8.281], [0.072, 10.287, 6.078], [0.232, 5.026, 5.429], [1.898, 10.293, 10.346], [2.716, 5.594, 5.843], [6.854, 4.629, 6.124], [5.634, 1.477, 6.491], [7.288, 1.22, 8.682], [2.531, 9.251, 15.551], [9.772, 1.103, 6.63], [6.547, 0.127, 13.738], [5.046, 8.304, 7.071], [3.22, 8.6, 8.801], [7.379, 5.471, 10.802], [7.718, 6.766, 9.882], [6.85, 6.189, 6.634], [1.748, 8.926, 9.462], [0.929, 5.877, 7.858], [10.278, 2.436, 5.831], [2.382, 1.005, 11.294], [7.044, 1.832, 7.186], [9.435, 3.096, 18.011], [3.093, 3.004, 21.677], [5.491, 1.296, 18.087], [1.844, 6.496, 23.264], [5.947, 4.751, 23.687], [4.334, 8.335, 19.975], [2.937, 9.956, 19.607], [0.698, 4.747, 23.69], [1.845, 2.999, 23.264], [7.0, 1.4, 19.505], [8.342, 2.998, 21.678], [4.047, 9.954, 17.766], [6.756, 2.337, 16.88], [9.756, 8.246, 22.159], [7.094, 2.999, 23.264], [4.19, 2.764, 17.972], [3.101, 2.898, 19.559], [0.7, 8.247, 23.684], [4.507, 8.251, 22.159], [5.621, 10.0, 21.874], [1.803, 8.271, 19.787], [0.207, 4.736, 17.826], [1.348, 3.276, 18.629], [0.7, 1.249, 23.687], [8.341, 6.502, 21.677], [1.793, 1.186, 19.783], [7.572, 0.234, 15.04], [5.658, 8.308, 17.626], [3.14, 4.752, 23.636], [8.146, 6.329, 19.599], [0.37, 6.495, 21.874], [1.78, 6.458, 14.731], [3.852, 4.76, 20.041], [6.661, 10.074, 17.837], [8.021, 9.94, 19.448], [0.101, 10.163, 14.705], [0.372, 2.999, 21.873], [3.091, 9.998, 21.676], [9.417, 8.224, 20.058], [9.757, 4.747, 22.161], [9.368, 9.676, 18.0], [9.521, 1.154, 19.903], [9.016, 9.279, 15.882], [9.63, 5.295, 14.286], [8.391, 1.252, 23.635], [1.843, 9.997, 23.261], [0.269, 8.034, 18.487], [4.34, 1.141, 19.983], [6.976, 7.969, 19.16], [9.757, 1.249, 22.16], [5.949, 1.249, 23.689], [7.093, 6.5, 23.263], [8.166, 3.099, 19.574], [3.142, 8.249, 23.634], [3.196, 6.613, 19.523], [3.141, 1.251, 23.629], [5.295, 7.294, 15.761], [8.388, 4.75, 23.632], [4.507, 4.75, 22.16], [9.573, 4.728, 20.065], [8.392, 8.25, 23.636], [8.341, 10.0, 21.678], [0.341, 1.433, 18.378], [5.621, 2.999, 21.875], [3.092, 6.499, 21.677], [5.95, 8.252, 23.686], [0.248, 8.202, 16.528], [0.368, 9.998, 21.874], [7.05, 4.7, 19.324], [4.509, 1.249, 22.158], [7.095, 9.999, 23.265], [5.62, 6.501, 21.872], [3.897, 0.922, 15.891], [9.626, 7.974, 14.435], [9.025, 6.732, 13.576], [9.25, 3.654, 13.818], [1.529, 4.453, 12.643], [5.121, 9.927, 14.009], [2.259, 4.533, 14.653], [1.51, 6.177, 18.446], [9.445, 6.39, 18.061], [6.566, 5.225, 16.153], [1.098, 7.766, 10.384], [1.004, 4.231, 16.024], [0.103, 2.306, 14.173], [4.632, 5.987, 16.439], [7.916, 1.636, 15.921], [4.421, 6.636, 17.915], [1.161, 8.179, 14.705], [6.961, 3.736, 16.141], [4.054, 1.176, 14.006], [1.46, 8.265, 12.872], [7.516, 7.884, 16.391], [3.709, 5.043, 15.624]]}, "structure_after_r2SCAN": {"cell_angstrom": [10.5, 10.5, 29.0], "elements": "Si O Si O Si O Si Si O O O Si O Si O O O Si O O O O Si O Si O O O O Si O O O O O O Si Si Si Si Si O O O O O Si O O O O O O O O O Si O O O Si Si O O O Si O Si O O Si Si O O Hf Hf O O Hf O Hf O O O O Hf Hf O Hf O Hf O O Hf O O O O O Hf O Hf O O O O Hf O O O O Hf O O Hf O O Hf Hf O O Hf O Hf Hf O Hf O O O Hf O O O Hf O O O O O O Hf Hf O O O Be Nb O O Nb O O O O O O Be Be O Nb Be Nb O O O", "tags": "0101000011111101111111011001100100101110100001111000001000010100110100101212211221211221122211122111212111112212111122111222121212212212221212221111111111111111111111", "positions_angstrom": [[3.743, 9.258, 7.408], [5.831, 3.315, 10.878], [0.996, 9.025, 6.566], [3.892, 1.478, 10.924], [5.669, 6.847, 7.574], [3.729, 0.395, 7.621], [1.188, 6.043, 6.247], [9.689, 3.949, 6.015], [5.965, 1.424, 13.584], [1.877, 9.755, 17.807], [8.034, 3.439, 12.392], [8.686, 1.491, 9.412], [10.024, 9.125, 11.819], [1.598, 3.8, 11.028], [6.398, 7.084, 8.999], [7.548, 6.33, 13.883], [9.556, 0.671, 16.245], [7.002, 6.257, 15.354], [0.492, 4.5, 10.005], [8.788, 0.38, 10.548], [8.2, 2.658, 15.089], [1.609, 0.868, 16.144], [3.985, 4.706, 6.368], [3.354, 2.651, 14.001], [0.313, 0.754, 15.157], [5.349, 4.508, 5.442], [6.988, 3.467, 7.276], [8.455, 3.007, 9.993], [1.342, 2.156, 11.068], [10.188, 5.199, 8.681], [9.614, 4.097, 7.643], [2.639, 0.359, 12.789], [8.946, 6.193, 8.965], [3.477, 3.138, 6.607], [9.81, 6.507, 12.057], [4.702, 2.614, 8.688], [2.864, 10.088, 16.473], [8.549, 9.481, 11.323], [4.398, 2.883, 10.247], [4.295, 1.884, 7.304], [7.376, 3.809, 10.938], [2.595, 9.152, 6.258], [4.532, 5.652, 7.618], [8.241, 4.316, 5.31], [0.747, 9.041, 8.177], [3.16, 3.937, 10.478], [0.303, 7.699, 11.716], [7.991, 8.176, 10.545], [7.532, 9.862, 12.514], [8.18, 1.117, 6.272], [0.695, 7.567, 5.9], [9.844, 1.242, 8.281], [0.072, 10.287, 6.078], [0.232, 5.026, 5.429], [1.874, 10.211, 10.328], [2.716, 5.594, 5.843], [6.854, 4.629, 6.124], [5.634, 1.477, 6.491], [7.288, 1.22, 8.682], [2.667, 8.875, 15.419], [9.772, 1.103, 6.63], [6.604, -0.116, 13.703], [5.046, 8.304, 7.071], [3.22, 8.6, 8.801], [7.359, 5.413, 10.777], [7.708, 6.723, 9.876], [6.85, 6.189, 6.634], [1.743, 8.86, 9.443], [0.929, 5.877, 7.858], [10.278, 2.436, 5.831], [2.38, 0.91, 11.261], [7.044, 1.832, 7.186], [9.592, 2.539, 17.945], [3.24, 2.468, 21.589], [5.676, 0.804, 18.036], [1.991, 5.96, 23.175], [6.094, 4.215, 23.599], [4.47, 7.826, 19.901], [3.126, 9.471, 19.491], [0.844, 4.211, 23.602], [1.992, 2.463, 23.175], [7.14, 0.87, 19.501], [8.489, 2.462, 21.59], [4.274, 9.497, 17.63], [6.982, 1.944, 16.949], [9.903, 7.71, 22.071], [7.241, 2.463, 23.176], [4.321, 2.215, 17.891], [3.241, 2.388, 19.47], [0.847, 7.711, 23.596], [4.654, 7.715, 22.071], [5.768, 9.464, 21.786], [1.939, 7.81, 19.601], [0.309, 4.185, 17.773], [1.517, 2.742, 18.518], [0.846, 0.713, 23.598], [8.488, 5.966, 21.589], [1.923, 0.668, 19.779], [7.559, -0.165, 15.059], [5.826, 7.846, 17.56], [3.287, 4.216, 23.547], [8.259, 5.789, 19.517], [0.517, 5.959, 21.786], [1.857, 6.109, 14.688], [3.986, 4.252, 19.933], [6.868, 9.591, 17.791], [8.199, 9.442, 19.396], [0.193, 9.765, 14.592], [0.519, 2.463, 21.785], [3.238, 9.462, 21.588], [9.551, 7.686, 19.971], [9.904, 4.211, 22.072], [9.586, 9.267, 17.976], [9.667, 0.648, 19.857], [9.125, 8.908, 15.841], [9.706, 4.939, 14.206], [8.538, 0.716, 23.547], [1.99, 9.461, 23.172], [0.363, 7.441, 18.393], [4.502, 0.618, 19.899], [7.113, 7.441, 19.089], [9.904, 0.713, 22.072], [6.096, 0.713, 23.601], [7.24, 5.964, 23.174], [8.303, 2.554, 19.482], [3.288, 7.713, 23.546], [3.295, 6.114, 19.434], [3.288, 0.715, 23.54], [5.462, 6.83, 15.691], [8.535, 4.214, 23.544], [4.654, 4.214, 22.072], [9.718, 4.2, 19.971], [8.539, 7.714, 23.547], [8.488, 9.464, 21.59], [0.516, 0.892, 18.328], [5.768, 2.463, 21.787], [3.239, 5.963, 21.589], [6.097, 7.716, 23.598], [0.397, 7.84, 16.49], [0.515, 9.462, 21.786], [7.18, 4.163, 19.288], [4.656, 0.713, 22.07], [7.242, 9.463, 23.176], [5.767, 5.965, 21.784], [4.032, 0.564, 15.779], [9.728, 7.599, 14.414], [9.092, 6.418, 13.487], [9.304, 3.309, 13.735], [1.522, 4.238, 12.618], [5.16, 9.67, 13.755], [2.283, 4.201, 14.568], [1.596, 5.632, 18.422], [9.544, 5.854, 17.96], [7.002, 4.821, 16.134], [1.111, 7.643, 10.297], [1.043, 3.812, 15.945], [0.148, 1.919, 14.053], [4.479, 5.773, 16.299], [8.044, 1.216, 15.881], [4.395, 6.288, 17.775], [1.247, 7.837, 14.618], [7.2, 3.324, 16.141], [4.113, 0.903, 13.899], [1.52, 7.927, 12.788], [7.657, 7.493, 16.334], [3.75, 4.688, 15.553]]}, "run_times": ["melt and quench of 2 cells with the learned potential PET-MAD, 64 runs (166 atoms): 3,505 to 8,430 s each on 4 vCPUs (AMD EPYC).", "r²SCAN relaxation, 128 runs (166 atoms): 115 to 928 s each on 16 vCPUs (AMD EPYC, Intel Xeon).", "HSE06 single point, 4 runs (166 atoms): 408 to 660 s each on 16 vCPUs (AMD EPYC, Intel Xeon)."]}